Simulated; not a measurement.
{"formula": "FePtAu2", "space_group": "P4mm", "property": "optical response and colour of a metal", "method": {"name": "r²SCAN", "program": "dft", "known_error": "In our tests on 21 metals, its reflectance near 633 nm missed the measured one by 4 percentage points in the median, but by 19 to 28 in copper, TiN and AuAl₂, and in an earlier test by 38 in VN."}, "notes": ["The spectrum is that of independent particles, without local fields or spin–orbit coupling. The free electrons' damping isn't calculated, but taken as 0.1 eV. The transitions between bands are smeared by 0.1 eV, and their lifetimes, which would smooth peaks and dips, are left out.", "A reflectance is a flat surface's at normal incidence, and the colour is that of its mirror reflection in daylight. They and ε are means over polarisations. The film is free-standing and has that mean ε, and the sunlight is AM1.5G. The sphere is far smaller than the wavelength, and a value for a range is a mean over photon energy. The dip is the lowest clear local minimum from 390 to 750 nm, and its place is only rough.", "r²SCAN puts the filled d bands of Au too high, so any transitions from them begin too low, in a true metal by some tenths of an eV. These are the figures of the magnetic order that is given, and can change much with that order. The plasma energy and colour can be far off if the moments are false.", "The lowest plasmon is taken as the first energy at which ε₁ rises through zero with an ε₂ under 2, or under 5 if that zero is sharp. The strongest peak of energy loss can lie far higher. Over 8 eV ε₁ often grazes zero, so the plasmon can be many eV wide, and another zero could have counted. Its energy hasn't been tested against measurement.", "The remaining notes are on the crystal's structure and ground state.", "r²SCAN puts the magnetic metals Cr, Fe and Co too low in energy beside many of their compounds, so one that has been made can seem unstable, most of all where that element is among its competing phases.", "r²SCAN can give a metal moments that are too large, or that the real one lacks, and can choose the wrong order."], "structure": {"cell": {"a": 2.817, "c": 7.94}, "sites": [["Fe", "1a", 0, 0, 0], ["Pt", "1b", 0.5, 0.5, 0.2145], ["Au", "1a", 0, 0, 0.4826], ["Au", "1b", 0.5, 0.5, 0.7606]], "relaxed_in": "r²SCAN", "starting_structure": "a calculated one from the Alexandria database"}, "values": {"unscreened_plasma_energy_of_free_electrons_eV": 6.41, "least_unscreened_plasma_energy_over_polarisations_eV": 6.04, "polarisation_of_plasmon_and_onset": "none, as they are those of the mean ε", "lowest_plasmon_eV": 23.2, "interband_onset_eV": null, "reflectance_percent": {"450 nm": 55, "550 nm": 63, "633 nm": 64, "650 nm": 64}, "permittivity_at_633_nm": {"ε1": -9.4, "ε2": 22}, "dip_in_reflectance": {"wavelength_nm": 440, "reflectance_percent": 54}, "interband_ε2": {"0.5 eV": 76, "0.75 eV": 38, "1 eV": 31, "1.25 eV": 23, "1.5 eV": 26, "2 eV": 21, "3 eV": 14, "5 eV": 6.3}, "plasmonic_quality_−ε1/ε2_at_633_nm": 0.43, "colour_CIELAB": {"L*": 83, "a*": -1, "b*": 6, "C*": 6}, "sunlight_absorbed_by_an_opaque_piece_percent": 32, "daylight_through_a_10_nm_film_percent": 23, "width_of_hyperbolic_range_eV": 0.0, "absorption_of_a_small_sphere_in_water_um2_per_um3": {"400 to 700 nm": 16, "700 to 1350 nm": 4.3}, "mean_interband_ε2_from_800_to_2500_nm": 35}, "ground_state": {"method": "r²SCAN", "program": "dft", "energy_above_hull_meV_per_atom": 87, "magnetic_order": "ferromagnetic"}, "notes_on_the_results": {"notes": ["The free electrons' plasma energy is 6.41 eV (6.6 across c and 6.0 along c). The mean ε₁ first rises through zero at 9.12 eV, but with an ε₂ of 3.1 that is too damped to count as a plasmon. With such a loss a zero counts only if its width is under a fifth of its energy, and this one's width is more than that energy. The lowest zero that is sharp, or has little loss, is the plasmon at 23.20 eV.", "The mean ε₂ of the transitions between bands is already over 1 at 0.3 eV, the lowest energy that is looked at, so no onset is given. A clear window, in which it stays under 1 just above the plasmon, is looked for only where the plasmon lies under 5 eV.", "At 633 nm, depending on the polarisation, it reflects 66% across c and 62% along c, a contrast of 4 points.", "The absorption of a small sphere of it in water has no strong, clear peak between 0.5 and 5 eV, but rises to 74 μm² per μm³ by 5 eV. The sphere's plasmon needs ε₁ near −3.5 and a small ε₂.", "From 6.70 eV to 8 eV, the highest that is looked at, ε₁ is negative for one polarisation and positive for another. But to count as hyperbolic it has to be larger in size than ε₂ in both, and no such range is 0.05 eV wide. Within that stretch it comes nearest at 7.99 eV, where ε is −0.46 + 4.0i across c and 0.29 + 3.8i along c."]}, "run_times": {"this_property": ["r²SCAN single point with independent-particle optics (4 atoms, 4,624 k-points, 2,312-point k-mesh for the optics, 70 bands, k·p interpolation between the k-points, spin-polarised): 1.8 min on 16 vCPUs (Intel Xeon)."]}}